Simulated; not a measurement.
{"formula": "Pd5Pt6Au", "space_group": "Immm", "property": "relaxed structure and formation energy", "method": {"name": "r²SCAN", "program": "our DFT code", "known_error": "On alloys and other crystals with few anions or none in our tests, it missed measured formation enthalpies by 0.05 eV per atom and volumes by 1.5% on average. Its competing phases and elements may have used any of our builds. Put on one zero, their energies agreed within 0.13 meV per atom in nine of ten, but about one magnetic run in fifty ended in another state."}, "notes": ["A learned potential took the relaxation's first steps, and DFT finished it. No distortion of lower symmetry was looked for, except any that an order of spins or orbitals brings, so the crystal may be unstable against one.", "The values with spin–orbit coupling rest on a further run, with no atom moved and the spins started along c. All the others leave it out. In our tests on six compounds, our DFT code and VASP differed by 0.01 eV per atom on average in the coupling's effect on the formation energy.", "The hull is built from a list of measured and predicted phases of these elements, in the same method. Most of those were relaxed by a learned potential and then loosely by DFT, which in a few left the potential's cell as it was.", "In our tests the cohesive energies of 22 transition metals missed by 0.4 eV per atom on average, and a compound carries its elements' errors in proportion.", "The states at the Fermi level are averaged over about 0.1 eV.", "A label such as Pd1 counts that element's sites, in the structure's order.", "The formation energy is relative to fcc Pd (ferromagnetic in r²SCAN, unlike the real metal; the moments lower that metal by about 10 meV per Pd atom), fcc Pt and fcc Au.", "Our list of phases has no other structure of this formula, so none was compared."], "caution": "Some of these results are doubtful; see the notes after them.", "values": {"formation_energy_eV_per_atom": -0.015, "energy_above_hull_meV_per_atom": 34, "cohesive_energy_eV_per_atom": 4.85, "band_gap_eV": 0.0, "states_at_fermi_level_per_eV_per_atom": 1.58, "unenhanced_sommerfeld_coefficient_mJ_per_K2_per_mol_of_atoms": 3.73, "density_g_per_cm3": 17.2, "volume_Å3_per_atom": 15.29, "magnetic_order": "ferromagnetic", "kind_of_order_is_decided_in_this_method": false, "formation_energy_with_spin_orbit_eV_per_atom": -0.026, "band_gap_with_spin_orbit_eV": 0.0, "dimensions_of_bonding": 3, "is_polar": false, "nearest_neighbours_Å": {"Pd–Pt": 2.76, "Pt–Pt": 2.76, "Pd–Au": 2.77}, "neighbours": {"Pd1": "8 Pt (4 at 2.76 and 4 at 2.79 Å) and 4 Pd at 2.78 Å [cuboctahedron]", "Pd2": "8 Pt (2 at 2.77, 4 at 2.81 and 2 at 2.82 Å), 2 Pd at 2.77 Å and 2 Au at 2.77 Å [cuboctahedron]", "Pd3": "8 Pt (2 at 2.77, 4 at 2.78 and 2 at 2.79 Å) and 4 Pd (2 at 2.77 and 2 at 2.78 Å) [cuboctahedron]", "Pt1": "6 Pd (2 at 2.76, 2 at 2.77 and 2 at 2.82 Å), 4 Pt at 2.78 Å and 2 Au at 2.82 Å [cuboctahedron]", "Pt2": "4 Pt (2 at 2.76 and 2 at 2.78 Å), 7 Pd at 2.77 to 2.81 Å and 1 Au at 2.82 Å [cuboctahedron]", "Au": "4 Pd at 2.77 Å and 8 Pt at 2.82 Å [cuboctahedron]"}, "shortest_distances_of_other_pairs_Å": {"Au–Au": 3.92}, "lowest_mixture_of_other_formulas": [{"formula": "Pd3Pt5", "space_group": "R-3m", "share_of_atoms": 0.667, "formation_energy_eV_per_atom": -0.036, "structure_is_from": "Alexandria"}, {"formula": "PdAu", "space_group": "I4_1/amd", "share_of_atoms": 0.167, "formation_energy_eV_per_atom": -0.111, "structure_is_from": "our own calculations"}, {"formula": "PdPt", "space_group": "R-3m", "share_of_atoms": 0.167, "formation_energy_eV_per_atom": -0.04, "structure_is_from": "the Materials Project"}], "energy_above_that_mixture_meV_per_atom": 34}, "structure": {"cell": {"a": 3.924, "b": 7.94, "c": 11.773}, "sites": [["Pd", "2a", 0, 0, 0], ["Pd", "4i", 0, 0, 0.3334], ["Pd", "4j", 0.5, 0, 0.1674], ["Pt", "4h", 0, 0.2555, 0.5], ["Pt", "8l", 0, 0.2472, 0.1678], ["Au", "2d", 0.5, 0, 0.5]], "relaxed_in": "r²SCAN", "before_relaxation": {"source": "a calculated one from the Alexandria database", "space_group": "Immm", "cell": {"a": 3.955, "b": 7.986, "c": 11.904}, "sites": [["Pd", "2a", 0, 0, 0], ["Pd", "4i", 0, 0, 0.3334], ["Pd", "4j", 0.5, 0, 0.1672], ["Pt", "4h", 0, 0.2553, 0.5], ["Pt", "8l", 0, 0.2474, 0.1678], ["Au", "2d", 0.5, 0, 0.5]]}}, "notes_on_the_results": {"notes": ["The magnetic order is undecided, since the lowest states are too close to rank with confidence. DFT often gives a metal weak moments that the real one lacks, so this one's may not be real.", "Its states at the Fermi level have no value with spin–orbit coupling, since the ground state and the further runs with it and without it don't all have the same net moment, which may or may not be the coupling's doing.", "The moments vanish in a run with spin–orbit coupling, so the magnetic order that is given may exist only without it."]}, "run_times": {"relaxation_and_ground_state": ["The learned potential PET-MAD, first guess at the structure, which DFT may not use (12 atoms): 12 s on 4 vCPUs (Intel Xeon).", "Our DFT code, r²SCAN single point, 5 runs (12 atoms): from 25 s to 38 s (both of those: 189 k-points, spin-polarised, light settings) on 4 vCPUs (Intel Xeon), summing to 2.5 min.", "Our DFT code, r²SCAN single point, 15 runs: from 11 s (12 atoms, 288 k-points, spin-polarised, light settings) to 75 s (24 atoms, 150 k-points, spin-polarised, light settings) on 16 vCPUs, summing to 6.3 min.", "Our DFT code, r²SCAN relaxation, 4 runs (12 atoms, 5 steps): from 14 s (540 k-points) to 38 s (540 k-points, spin-polarised) on 16 vCPUs (AMD EPYC), summing to 1.9 min.", "Our DFT code, r²SCAN single point with band energies (12 atoms, 540 k-points, bands at 192 k-points, spin-polarised): 27 s on 16 vCPUs (AMD EPYC).", "Our DFT code, r²SCAN single point with density of states (12 atoms, 128 k-points, 1,024-point k-mesh for the density of states, spin-polarised): 22 s on 16 vCPUs (AMD EPYC).", "Our DFT code, r²SCAN+SOC single point with density of states, 2 runs (12 atoms, 128 k-points, 1,024-point k-mesh for the density of states): 45 to 73 s each on 16 vCPUs (AMD EPYC).", "Our DFT code, r²SCAN+SOC single point with density of states (12 atoms, 128 k-points, 1,024-point k-mesh for the density of states): 5.1 min on 32 vCPUs (AMD EPYC).", "Together these used 5.9 vCPU-hours."]}}